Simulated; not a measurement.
{"formula": "Ti4Ni2O", "space_group": "Fd-3m", "property": "Bader charges", "method": {"name": "r²SCAN, with Bader's analysis of the density", "program": "our DFT code", "known_error": "In our tests on over 100 crystals, our DFT code's and VASP's mean charges of an element differed by 0.01 e in the median, and by about 0.3 e at most, in perchlorates, where our DFT code's match a calculation with all the electrons."}, "notes": ["A Bader charge is not an oxidation state: in a salt it's usually smaller, and in an alloy it also counts how the atoms share the space.", "Our own script averages the atoms' charges, and gives any maximum of the density on a bond between two like atoms of a non-metal or metalloid to those atoms.", "Electrons between the atoms, as in an electride, count as an atom's unless the density has a maximum there.", "The remaining notes are on the crystal's structure and ground state.", "r²SCAN can give a metal moments that are too large, or that the real one lacks, and can choose the wrong order."], "values": {"mean_charges_e": {"Ti": 1.17, "Ni": -1.61, "O": -1.48}, "mean_basin_volumes_Å3": {"Ti": 11.0, "Ni": 17.9, "O": 9.8}}, "structure": {"origin_choice": 2, "cell": {"a": 11.284}, "sites": [["Ti", "16c", 0, 0, 0], ["Ti", "48f", 0.4416, 0.125, 0.125], ["Ni", "32e", 0.207, 0.207, 0.207], ["O", "16d", 0.5, 0.5, 0.5]], "relaxed_in": "r²SCAN", "starting_structure": "a measured one from the Crystallography Open Database"}, "ground_state": {"method": "r²SCAN", "program": "our DFT code", "energy_above_hull_meV_per_atom": 0, "magnetic_order": "ferromagnetic"}, "run_times": {"this_property": ["Our DFT code, r²SCAN single point with Bader charges (28 atoms, 8×8×8 k-mesh, spin-polarised): 57 s on 16 vCPUs (AMD EPYC)."]}}